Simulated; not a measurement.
{"material": "amorphous SiO₂/largely crystalline HfO₂ with an oxide layer of 75% Mo and 25% Gd", "family": "dipole layers between amorphous silica and largely crystalline hafnia", "design": {"dopant": "Mo", "codopant": "Gd", "share": 25}, "added_cations_1e14_per_cm2": {"Gd": 1.81, "Mo": 5.44}, "method": "Learned potentials made this structure. NEP89 quenched the two films, and PET-MAD relaxed them, and then, with every mass set to 25 u, melted the middle of the stack at 5000 K, held it at 3200 K for 4.5 ps, cooled it to 1400 K in 9 ps and then to 100 K, and relaxed it. r²SCAN in VASP at 420 eV (PAW, Γ point, dipole correction) then relaxed it for up to 12 steps, towards 0.12 eV/Å. Atoms tagged 0 stayed where the potentials put them, and those tagged 2 moved as one body. A threshold shift is the vacuum step of a blank, which is the same stack with a layer of HfO₂, less this stack's. The learned potential is poor for open 4f shells, so it melted Y in place of Gd, and only the DFT relaxation tells the two apart. There Gd is trivalent, with its 4f electrons held in the core, so their levels are left out of the gap. Our DFT code has no PAW file of Eu, Gd or Yb with 4f in the core, so VASP calculated these cells. The undoped ones are our DFT code's.", "check_against_measurements": "This method missed its check: for six elements, differences between mean shifts were 0.32 V off, where 0.25 was allowed and predicting no change gives 0.44. That supports a large change's direction, and not its size. The other quantities are unchecked. Measured with Gd alone, in other stacks: about −0.35 V from a cap of unknown dose, though +0.11 V without the gate's silicon overlayer (Caraveo-Frescas et al., Applied Physics Letters, 2012). No measured shift was compared for Mo.", "limits": "There is no silicon channel, gate metal or fixed charge, and the layer was put at the interface by hand. The potentials have no explicit long-range electrostatics. PET-MAD's energies favour large dipoles more than r²SCAN's do, so it probably exaggerates differences between layers. The slab's free faces can set its gap. The melt's height is fixed by an assumed volume for each oxide, which the added thickness mostly repeats.", "note": "This is one small glass. Its step scatters from glass to glass by 0.6 to 1.2 V, depending on the layer, so only the mean of many is a prediction. A state's shares are of its weight inside VASP's PAW spheres, and another division would give other shares.", "zero_of_the_shifts": "The blank only adds HfO₂ to HfO₂, which should shift nothing, yet its vacuum step lies 0.26 ± 0.05 V from that of the stack with no layer, for an unknown cause. So the zero of these shifts is unsure by about that much, and those from the blank were mostly more negative than the measured ones.", "threshold_shift_of_all_cells_V": {"mean": -0.372, "standard_error": 0.076, "cells": 127, "mean_from_the_stack_with_no_layer": -0.111}, "r2SCAN": {"vacuum_step_hafnia_less_silica_eV": -1.183, "slab_gap_eV": 2.077, "highest_filled_state_shares": {"O": 0.89, "Si": 0.0, "Hf": 0.08, "Mo": 0.02, "Gd": 0.01}, "lowest_empty_state_shares": {"O": 0.23, "Si": 0.0, "Hf": 0.06, "Mo": 0.71, "Gd": 0.0}, "threshold_shift_V": -0.457, "largest_force_left_eV_per_angstrom": 0.245, "dopants": {"Gd": {"effective_coordination_number": 5.77, "oxygen_bond_angstrom": 2.315, "share_of_its_oxygens_on_Si": 0.15, "share_of_its_oxygens_on_Hf": 0.31}, "Mo": {"effective_coordination_number": 4.21, "oxygen_bond_angstrom": 1.809, "share_of_its_oxygens_on_Si": 0.18, "share_of_its_oxygens_on_Hf": 0.54}}, "Si_O_Si_bridges": 43, "oxygens_on_one_Si": 10, "O_O_bonds": 0}, "HSE06_on_that_structure": {"slab_gap_eV": 3.147}, "structure_from_the_learned_potentials": {"cell_angstrom": [10.5, 10.5, 30.0], "elements": "O O Si O Si O Si O O O O Si O Si O O Si O O O O O O Si O O O O Si O O O Si Si Si O O Si O O Si O Si O O Si Si O O Si O Si Si O Si Si O O O O O O O O O O O Si O O Si Si O O Hf Hf O O O Hf Hf O O O O Hf Hf O Hf O Hf Hf O O O O O O O Hf Hf O O O O O O O O O Hf Hf O O O Hf Hf O O Hf O Hf O O O O Hf O Hf Hf O Hf Hf O O O O O Hf O Hf O O O O O Mo O O Mo Mo Mo O O O O Gd O Mo O Mo O O Gd O O O O O O O O O", "tags": "00001100111011010101000000110000100001011011001110101111010001100100101011122122111212212221211121221111211112211212122221222111222112221212122111111111111111111111111111111", "positions_angstrom": [[2.664, 7.051, 7.294], [5.564, 3.476, 7.765], [6.219, 0.589, 6.795], [2.446, 10.055, 8.705], [4.311, 4.298, 11.547], [7.018, 9.931, 9.807], [6.163, 3.412, 6.265], [1.375, 8.033, 5.261], [5.904, 8.219, 11.437], [6.653, 6.422, 9.742], [4.392, 8.358, 13.882], [8.824, 4.387, 7.083], [5.0, 5.755, 11.647], [8.326, 1.177, 12.069], [7.292, 1.156, 7.907], [0.731, 5.711, 10.663], [5.41, 6.345, 5.771], [4.116, 7.135, 9.635], [6.736, 7.254, 5.462], [0.842, 8.442, 10.082], [0.376, 8.959, 7.513], [8.032, 5.595, 7.763], [9.531, 3.603, 8.323], [0.558, 3.048, 8.345], [3.46, 4.846, 8.344], [6.916, 9.828, 6.061], [4.902, 3.55, 12.875], [8.28, 1.586, 10.483], [0.179, 8.973, 5.914], [4.008, 6.889, 5.077], [3.392, 2.081, 8.366], [5.607, 4.732, 5.448], [1.215, 4.214, 11.109], [7.649, 8.38, 6.253], [3.836, 6.4, 8.221], [9.908, 4.815, 5.942], [5.872, 1.86, 5.798], [3.097, 7.136, 17.421], [5.21, 6.528, 7.37], [10.089, 7.452, 12.218], [0.619, 2.073, 13.069], [7.77, 8.082, 7.863], [5.414, 6.933, 10.628], [9.173, 7.007, 9.764], [9.162, 8.438, 5.615], [3.307, 0.58, 7.743], [7.897, 6.794, 8.814], [1.909, 1.296, 12.529], [0.374, 3.525, 12.298], [0.934, 4.253, 5.837], [2.72, 4.421, 11.64], [4.21, 3.451, 8.629], [8.128, 0.5, 9.246], [4.942, 9.627, 16.218], [0.738, 9.608, 8.922], [6.257, 9.806, 11.274], [0.987, 2.714, 5.215], [4.674, 3.491, 10.198], [1.383, 4.032, 7.366], [1.86, 5.415, 5.204], [4.829, 0.07, 7.491], [1.144, 3.187, 9.833], [9.728, 10.401, 9.2], [2.594, 0.757, 6.288], [7.766, 3.491, 6.283], [9.786, 1.169, 12.722], [0.278, 0.039, 5.408], [2.464, 6.873, 5.674], [4.904, 0.086, 11.591], [0.528, 1.597, 7.597], [10.494, 7.157, 10.646], [1.073, 1.298, 6.067], [7.656, 3.668, 20.856], [9.925, 0.063, 21.252], [3.847, 5.327, 20.827], [2.442, 8.75, 24.502], [0.972, 8.753, 23.108], [6.538, 7.336, 17.795], [8.943, 8.761, 22.901], [2.444, 1.748, 24.501], [3.447, 8.746, 20.668], [1.195, 3.556, 17.184], [7.727, 6.751, 20.294], [1.297, 0.001, 24.923], [2.69, 0.713, 15.261], [2.443, 5.246, 24.499], [10.36, 3.499, 23.386], [3.322, 1.987, 17.283], [7.697, 5.251, 24.486], [3.741, 6.999, 24.872], [5.106, 7.0, 23.396], [0.863, 3.405, 19.185], [3.74, 10.499, 24.877], [4.395, 3.457, 21.326], [1.28, 0.259, 17.777], [4.137, 9.911, 18.955], [8.943, 1.75, 22.904], [0.462, 6.25, 14.89], [0.975, 5.249, 23.103], [5.104, 0.0, 23.399], [8.916, 5.13, 20.818], [4.967, 7.074, 21.241], [9.671, 8.735, 14.833], [10.105, 6.997, 21.182], [3.689, 8.754, 22.916], [1.704, 8.663, 13.653], [7.382, 1.787, 18.993], [9.077, 3.955, 16.785], [8.769, 0.554, 16.434], [6.218, 8.751, 23.103], [5.107, 3.499, 23.396], [10.356, 5.474, 16.798], [10.23, 3.48, 21.178], [6.221, 1.748, 23.109], [2.156, 4.786, 19.912], [10.362, 7.0, 23.385], [8.457, 8.907, 20.765], [8.994, 7.003, 24.854], [6.55, 10.498, 24.921], [7.696, 8.752, 24.488], [8.946, 5.252, 22.901], [3.104, 10.386, 17.173], [1.296, 3.5, 24.923], [8.992, 0.003, 24.864], [3.693, 1.747, 22.915], [1.615, 8.589, 19.48], [8.616, 1.932, 20.726], [6.514, 3.089, 15.471], [7.698, 1.749, 24.492], [10.358, 0.003, 23.389], [3.741, 3.496, 24.872], [0.759, 10.43, 19.629], [3.583, 1.567, 20.869], [6.221, 5.251, 23.102], [6.551, 3.504, 24.917], [1.299, 6.998, 24.917], [6.428, 8.786, 20.043], [8.991, 3.502, 24.857], [1.103, 6.691, 19.792], [3.692, 5.246, 22.916], [8.534, 2.143, 17.391], [0.974, 1.751, 23.107], [6.552, 7.002, 24.916], [2.288, 10.349, 21.091], [1.874, 1.906, 19.9], [3.892, 7.231, 18.902], [2.273, 2.502, 15.894], [6.622, 10.154, 17.937], [4.268, 6.636, 16.346], [6.087, 6.954, 19.402], [0.253, 7.762, 13.929], [5.992, 2.526, 13.945], [7.492, 2.334, 12.924], [10.154, 5.179, 19.115], [3.272, 3.576, 15.07], [9.389, 9.252, 19.098], [8.398, 8.93, 16.879], [9.862, 1.934, 19.016], [6.036, 0.257, 19.448], [9.38, 7.031, 17.149], [5.125, 8.081, 15.434], [2.463, 6.935, 21.206], [7.425, 0.238, 20.873], [3.379, 10.413, 13.173], [5.488, 5.275, 19.478], [4.848, 10.447, 21.278], [2.618, 8.496, 16.731], [0.747, 2.404, 14.672], [4.987, 1.72, 19.415], [5.213, 1.021, 14.21], [6.85, 7.945, 15.229], [7.492, 10.296, 12.28], [1.728, 6.274, 17.716]]}, "structure_after_r2SCAN": {"cell_angstrom": [10.5, 10.5, 30.0], "elements": "O O Si O Si O Si O O O O Si O Si O O Si O O O O O O Si O O O O Si O O O Si Si Si O O Si O O Si O Si O O Si Si O O Si O Si Si O Si Si O O O O O O O O O O O Si O O Si Si O O Hf Hf O O O Hf Hf O O O O Hf Hf O Hf O Hf Hf O O O O O O O Hf Hf O O O O O O O O O Hf Hf O O O Hf Hf O O Hf O Hf O O O O Hf O Hf Hf O Hf Hf O O O O O Hf O Hf O O O O O Mo O O Mo Mo Mo O O O O Gd O Mo O Mo O O Gd O O O O O O O O O", "tags": "00001100111011010101000000110000100001011011001110101111010001100100101011122122111212212221211121221111211112211212122221222111222112221212122111111111111111111111111111111", "positions_angstrom": [[2.664, 7.051, 7.294], [5.564, 3.476, 7.765], [6.219, 0.589, 6.795], [2.446, 10.055, 8.705], [4.302, 4.312, 11.553], [7.088, 9.898, 9.776], [6.163, 3.412, 6.265], [1.375, 8.033, 5.261], [5.905, 8.254, 11.408], [6.665, 6.443, 9.754], [4.227, 8.373, 13.558], [8.824, 4.387, 7.083], [5.01, 5.758, 11.639], [8.3, 1.218, 12.006], [7.292, 1.156, 7.907], [0.812, 5.775, 10.6], [5.41, 6.345, 5.771], [4.114, 7.139, 9.634], [6.736, 7.254, 5.462], [0.859, 8.473, 10.06], [0.376, 8.959, 7.513], [8.032, 5.595, 7.763], [9.531, 3.603, 8.323], [0.558, 3.048, 8.345], [3.46, 4.846, 8.344], [6.916, 9.828, 6.061], [4.896, 3.556, 12.892], [8.254, 1.617, 10.426], [0.179, 8.973, 5.914], [4.008, 6.889, 5.077], [3.392, 2.081, 8.366], [5.607, 4.732, 5.448], [1.22, 4.266, 11.067], [7.649, 8.38, 6.253], [3.836, 6.4, 8.221], [9.908, 4.815, 5.942], [5.872, 1.86, 5.798], [2.816, 7.4, 17.084], [5.21, 6.528, 7.37], [10.012, 7.509, 12.096], [0.562, 2.158, 12.917], [7.77, 8.082, 7.863], [5.415, 6.952, 10.628], [9.218, 6.98, 9.678], [9.162, 8.438, 5.615], [3.307, 0.58, 7.743], [7.897, 6.792, 8.804], [1.857, 1.459, 12.302], [0.267, 3.627, 12.198], [0.934, 4.253, 5.837], [2.712, 4.422, 11.659], [4.21, 3.451, 8.629], [8.153, 0.505, 9.215], [4.737, 9.706, 15.854], [0.745, 9.63, 8.906], [6.259, 9.834, 11.205], [0.987, 2.714, 5.215], [4.662, 3.499, 10.206], [1.383, 4.032, 7.366], [1.86, 5.415, 5.204], [4.829, 0.07, 7.491], [1.172, 3.215, 9.812], [9.754, 10.433, 9.191], [2.594, 0.757, 6.288], [7.766, 3.491, 6.283], [9.766, 1.195, 12.625], [0.278, 0.039, 5.408], [2.464, 6.873, 5.674], [4.914, 0.159, 11.404], [0.528, 1.597, 7.597], [10.509, 7.179, 10.574], [1.073, 1.298, 6.067], [7.392, 3.978, 20.478], [9.668, 0.378, 20.849], [3.556, 5.654, 20.427], [2.157, 9.084, 24.094], [0.687, 9.087, 22.7], [6.173, 7.639, 17.392], [8.658, 9.095, 22.493], [2.159, 2.082, 24.093], [3.154, 9.088, 20.29], [1.045, 3.878, 16.926], [7.449, 7.037, 19.882], [1.012, 0.335, 24.515], [2.702, 0.989, 14.963], [2.158, 5.58, 24.091], [10.075, 3.833, 22.978], [3.256, 2.246, 16.975], [7.412, 5.586, 24.078], [3.456, 7.333, 24.464], [4.821, 7.335, 22.988], [0.549, 3.722, 18.877], [3.455, 10.833, 24.469], [4.119, 3.796, 20.925], [1.143, 0.599, 17.383], [3.93, 10.198, 18.582], [8.658, 2.085, 22.496], [0.382, 6.54, 14.72], [0.69, 5.583, 22.695], [4.819, 0.334, 22.991], [8.622, 5.447, 20.432], [4.709, 7.4, 20.835], [9.504, 9.038, 14.535], [9.804, 7.34, 20.804], [3.404, 9.088, 22.508], [1.588, 8.942, 13.412], [7.139, 2.086, 18.649], [8.936, 4.209, 16.477], [8.536, 0.868, 16.046], [5.934, 9.086, 22.695], [4.822, 3.834, 22.988], [10.118, 5.785, 16.535], [9.944, 3.807, 20.796], [5.936, 2.083, 22.701], [1.843, 5.119, 19.597], [10.077, 7.335, 22.977], [8.219, 9.236, 20.368], [8.709, 7.338, 24.446], [6.266, 10.832, 24.513], [7.411, 9.086, 24.08], [8.662, 5.586, 22.493], [2.946, 10.627, 16.782], [1.011, 3.835, 24.515], [8.707, 0.337, 24.456], [3.408, 2.081, 22.507], [1.321, 8.925, 19.117], [8.348, 2.232, 20.331], [6.536, 3.054, 15.522], [7.413, 2.083, 24.084], [10.073, 0.337, 22.981], [3.456, 3.83, 24.464], [0.498, 10.792, 19.199], [3.33, 1.9, 20.472], [5.936, 5.586, 22.694], [6.266, 3.838, 24.509], [1.014, 7.332, 24.509], [6.218, 9.103, 19.63], [8.706, 3.836, 24.449], [0.826, 7.036, 19.456], [3.408, 5.58, 22.508], [8.172, 2.449, 16.967], [0.69, 2.086, 22.699], [6.268, 7.336, 24.508], [2.021, 10.705, 20.659], [1.647, 2.265, 19.497], [3.593, 7.541, 18.561], [2.124, 2.831, 15.704], [6.356, 10.525, 17.524], [3.95, 6.791, 16.043], [5.808, 7.262, 19.033], [0.155, 8.033, 13.746], [6.047, 2.569, 13.916], [7.502, 2.422, 12.844], [9.881, 5.521, 18.768], [3.038, 3.956, 14.848], [9.129, 9.591, 18.697], [8.11, 9.232, 16.478], [9.616, 2.214, 18.651], [5.796, 0.563, 19.076], [9.099, 7.322, 16.806], [4.954, 8.139, 15.118], [2.199, 7.283, 20.844], [7.163, 0.546, 20.522], [3.332, 10.556, 12.977], [5.187, 5.591, 19.066], [4.567, 10.762, 20.898], [2.347, 8.765, 16.394], [0.655, 2.502, 14.511], [4.759, 2.035, 19.068], [5.324, 1.04, 14.041], [6.68, 8.02, 14.87], [7.452, 10.359, 12.248], [1.437, 6.584, 17.422]]}, "run_times": ["melt and quench of 2 cells with the learned potential PET-MAD, 64 runs (173 atoms): 2,677 to 6,083 s each on 4 vCPUs (AMD EPYC, Intel Xeon).", "r²SCAN relaxation in VASP, 128 runs (173 atoms): 1,698 to 10,120 s each on 16 vCPUs (AMD EPYC, Intel Xeon).", "HSE06 single point in VASP, 4 runs (173 atoms): 1,449 to 2,208 s each on 16 vCPUs (AMD EPYC, Intel Xeon)."]}